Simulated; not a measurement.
{"formula": "Ca3(BO3)2", "space_group": "R-3c", "property": "point defect", "of": {"defect": "interstitial O"}, "method": {"name": "HSE06 supercell at one k-point, with the atoms held where r²SCAN left them after a search in PBEsol, and corrected for its size", "program": "VASP 6.6.1, with our DFT code for the band gap and the permittivities, and pydefect 0.10.1 for the correction"}, "notes": ["Charges from +2 to −2 were calculated, in a supercell of 88 atoms whose images lie 10.7 Å apart. There, at one mean-value k-point, away from Γ, VASP relaxed 16 defect structures with PBEsol, and then, with r²SCAN, the best at each charge that the defect held. A relaxation stops, often at its first step in the second functional, once it is predicted to gain under 4 meV more in the first or 8 meV in the second, and that gain is counted. One that runs out of steps may have up to 50 meV left. The size correction (after Kumagai and Oba) uses a static permittivity of 9.1 to 12.4 by axis.", "Each charge's spin was chosen at a k-point that splits degenerate levels, and in PBEsol unless another came close there, so a higher one may be the true one. Only its likeliest places were calculated, so a lower one may have been missed. Only the nearest neighbours are listed, so longer bonds may be left out.", "The remaining notes are on the crystal's structure and ground state.", "The gap in r²SCAN is typically 20 to 30% too narrow, by our tests."], "caution": "Some of these results are doubtful; see the notes after them.", "values": {"host_band_gap_eV": 6.75, "stable_charges": [1, 0, -2], "further_charges_may_be_stable": true, "transition_levels": [{"charges": "+1/0", "above_valence_band_eV": 0.61, "below_conduction_band_eV": 6.15}, {"charges": "0/-2", "above_valence_band_eV": 2.91, "below_conduction_band_eV": 3.84}]}, "structure": {"cell": {"a": 8.624, "c": 11.773}, "sites": [["Ca", "18e", 0.3586, 0, 0.25], ["B", "12c", 0, 0, 0.1174], ["O", "36f", 0.0129, 0.1663, 0.385]], "relaxed_in": "r²SCAN", "starting_structure": "a measured one from the Crystallography Open Database"}, "ground_state": {"method": "r²SCAN", "program": "our DFT code", "energy_above_hull_meV_per_atom": 0, "magnetic_order": "none"}, "notes_on_the_results": {"notes": ["VASP then ran HSE06 on four of the defect's structures and on the perfect cell, with the atoms held. Those are the states that were stable in r²SCAN or might become so, and the hybrid hasn't tested any other charge. The valence-band top is the perfect cell's highest level, moved by r²SCAN's step from its k-point to the true top, and the gap of 6.8 eV is HSE06's by our DFT code.", "As the Fermi level rises through the gap, the defect's charge goes from +1 to 0, then −2. (+1/0) lies 0.61 eV above the valence-band top and 6.15 eV below the conduction-band bottom. (0/−2) lies 2.91 eV above the valence-band top and 3.84 eV below the conduction-band bottom. It takes more than one electron at once, but there the charge −1 lies 0.06 eV higher, so near that a negative U isn't shown.", "Counting from the valence-band top, the study from r²SCAN's energies, in the same gap, has (+1/0) at 0.76 eV; (0/−1) at 2.71 eV; (−1/−2) at 2.85 eV.", "At a charge of −2, it has 5 Ca at 2.20 to 2.53 Å and 2 O at 2.53 Å, and 2 O atoms have moved 1.1 Å away from it. At a charge of 0, it has 1 B at 1.43 Å and 1 O at 1.49 Å, and one O atom has moved 0.7 Å away from it. At a charge of +1, with one unpaired electron and 75% of the atoms' spin on two O, it has 1 O at 1.40 Å.", "At a charge of +1, HSE06 leaves a force of 1.1 eV/Å, net of any in the perfect cell, on an atom, so that state might gain up to some tenths of an eV by relaxing.", "In the study in r²SCAN, the last hole at a charge of +1 is bound hardly more deeply, if at all, than one that traps itself in the perfect crystal, which gains 0.70 eV with its self-interaction avoided. So it may belong or pass to the host, and that charge may not be stable. HSE06 often makes so wide a gap too narrow, by a few tenths of an eV or, in the widest, by over 2 eV, so levels may lie further from one edge or both than is given, and one just inside the true gap may be missed.", "The remaining notes are on the crystal's structure and ground state.", "Learned potentials relaxed some other structures of this formula and put them higher, and DFT didn't calculate them, so one may still be lower."], "on_the_method": {"known_error": "This sort of defect wasn't checked systematically, but donors' levels deeper than 0.1 eV were 0.3 eV from measured ones on average, and anion vacancies' 0.5 eV."}}, "run_times": {"this_property": ["Our DFT code, r²SCAN single point (22 atoms, 50 k-points): 4 s on 4 vCPUs (AMD EPYC 9R45).", "Our DFT code, HSE06 single point with band energies (22 atoms, 3×3×3 k-mesh, bands at 1 k-point): 49 s on 16 vCPUs (AMD EPYC).", "Our DFT code, r²SCAN single point with band energies (22 atoms, 108 k-points, bands at 4 k-points): 10 s on 4 vCPUs (AMD EPYC).", "Our DFT code, r²SCAN DFPT Γ-point phonons, permittivity and Born charges with their ground state (22 atoms, 50 k-points, further k-points of its own for the field's response): 35 s on 16 vCPUs (AMD EPYC).", "pydefect, finite-size charge corrections, 18 runs: 1 to 3 s each on 4 vCPUs, summing to 36 s.", "Its runs, timed or not, include those on the perfect crystal, and the semilocal search for the defect's structures."]}}